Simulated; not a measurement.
{"formula": "Ba2ZnSb2", "space_group": "Ibam", "property": "point defect", "of": {"defect": "interstitial Ba"}, "method": {"name": "r²SCAN+rVV10 supercell at one k-point, searched from several starting structures in PBEsol, corrected for its size, and set against HSE06's band edges", "program": "VASP 6.6.1, with our DFT code for the band edges and the permittivity, and pydefect 0.10.1 for the correction", "known_error": "This sort of defect wasn't checked systematically, but donors' levels deeper than 0.1 eV were 0.4 eV from measured ones on average, and anion vacancies' 0.6 eV; formation energies were 0.5 eV off for Schottky and Frenkel pairs, nearly all in halides, and a like calculation of neutral oxygen vacancies was 0.8 eV off."}, "notes": ["Charges from +2 to 0 were calculated, in a supercell of 50 atoms whose images lie 13.1 Å apart. There, at one mean-value k-point, away from Γ, VASP relaxed seven defect structures with PBEsol, and then, with r²SCAN+rVV10, the best at each charge that the defect held. A relaxation stops, often at its first step in the second functional, once it is predicted to gain under 4 meV more in the first or 8 meV in the second, and that gain is counted. One that runs out of steps may have up to 50 meV left. The size correction (after Kumagai and Oba) uses a static permittivity of 16 to 23 by axis.", "Only its likeliest places were calculated, so a lower one may have been missed. Only the nearest neighbours are listed, so longer bonds may be left out.", "The remaining notes are on the crystal's structure and ground state.", "Without spin–orbit coupling, a narrow gap in r²SCAN+rVV10 of a compound of Sb, Te, Hg or Tl can be too wide as well as too narrow.", "With spin–orbit coupling a gap in r²SCAN+rVV10 is usually too narrow, so it needn't be nearer the real one than the gap without."], "caution": "Some of these results are doubtful; see the notes after them.", "structure": {"cell": {"a": 7.197, "b": 14.161, "c": 6.966}, "sites": [["Ba", "8j", 0.2038, 0.3632, 0], ["Zn", "4a", 0, 0, 0.25], ["Sb", "8j", 0.2054, 0.1104, 0]], "relaxed_in": "r²SCAN+rVV10", "starting_structure": "a measured one from the Crystallography Open Database"}, "values": {"host_band_gap_eV": 0.8, "stable_charges": [2, 1, 0], "further_charges_may_be_stable": true, "transition_levels": [{"charges": "+2/+1", "above_valence_band_eV": 0.7, "below_conduction_band_eV": 0.1, "kind": "shallow donor"}, {"charges": "+1/0", "above_valence_band_eV": null, "below_conduction_band_eV": null}], "formation_energy_with_fermi_level_at_valence_band_top_eV": {"+2": 1.9, "+1": 2.6, "0": 3.37}, "formation_energy_with_fermi_level_in_mid_gap_eV": 2.7, "growth_for_these_energies": {"favours_the_defect": "most", "chemical_potentials_from_elements_at_0_K_eV": {"Ba": -1.35}, "in_equilibrium_with": ["solid Ba₅Sb₄ from the Materials Project", "solid BaZn₁₃ from the Materials Project"]}, "opposite_growth": {"chemical_potentials_from_elements_at_0_K_eV": {"Ba": -2.34}, "in_equilibrium_with": ["solid BaZn₂Sb₂ from the Materials Project", "solid Ba₂Sb₃ from the Materials Project"], "adds_to_formation_energy_eV": 0.99}}, "ground_state": {"method": "r²SCAN+rVV10", "program": "our DFT code", "energy_above_hull_meV_per_atom": 0, "magnetic_order": "none"}, "notes_on_the_results": {"notes": ["Aligned by the mean electrostatic potential, HSE06's valence-band top lies 0.15 eV below r²SCAN+rVV10's, and its conduction-band bottom 0.16 eV above r²SCAN+rVV10's, whose gap is 0.48 eV with the supercell's settings. These values leave out spin–orbit coupling, which narrows the ground state's gap by 0.20 eV. Unless it is said below, a deep level stays put while those edges move, so its depth changes by that edge's shift.", "The level (+2/+1) is shallow: no deeper state of its electron was found by a search that began in PBEsol, and a hydrogen-like model with a calculated band mass of 0.64 free-electron masses binds it by roughly 0.1 eV. The level (+1/0) is shallow: no deeper state of its electron was found by a search that began in PBEsol, and a hydrogen-like model with a calculated band mass of 0.64 free-electron masses binds it by roughly 0.025 eV. It isn't clear whether one of its orbitals shifts with a band edge from r²SCAN to HSE06, which leaves its donor level and its acceptor level unsettled.", "At a charge of +2, it has 4 Sb at 3.24 Å, 4 Ba at 3.42 Å and 2 Zn at 3.59 Å.", "From its element at 0 K, whatever else that would form, it costs 1.35 eV less.", "No run was made at a negative charge, since the search stops where PBEsol shows no level of the defect's own for more electrons, so such a state isn't ruled out.", "These numbers aren't settled, and are only for information. Counted from the valence-band top, the runs put the level (+1/0) at 0.77 eV."]}, "run_times": {"this_property": ["Our DFT code, r²SCAN single point, 2 runs (10 atoms): 12 s (32 k-points) and 15 s (128 k-points) on 4 vCPUs (AMD EPYC).", "Our DFT code, r²SCAN single point with band energies (10 atoms, 72 k-points, bands at 80 k-points): 10 s on 16 vCPUs (AMD EPYC).", "Our DFT code, r²SCAN single point with band energies, 2 runs (10 atoms): 9 s (48 k-points, bands at 4 k-points) and 18 s (72 k-points, bands at 22 k-points) on 4 vCPUs.", "Our DFT code, HSE06 single point with band energies (10 atoms, 48 k-points, bands at 2 k-points): 3.6 min on 16 vCPUs (AMD EPYC).", "Our DFT code, r²SCAN DFPT Γ-point phonons, permittivity and Born charges with their ground state (10 atoms, 128 k-points, further k-points of its own for the field's response): 8.3 min on 4 vCPUs (Intel Xeon 6975P-C).", "pydefect, finite-size charge corrections, 6 runs: 2 to 4 s each on 4 vCPUs (AMD EPYC), summing to 16 s.", "Its runs, timed or not, include those on the perfect crystal, and any on an element, but not those behind its hull of competing phases."]}}